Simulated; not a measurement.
{"formula": "NiIn3Sn", "space_group": "C2/m", "property": "relaxed structure and formation energy", "method": {"name": "r²SCAN", "program": "dft", "known_error": "On alloys and other crystals with few anions or none in our tests, it missed measured formation enthalpies by 0.05 eV per atom and volumes by 1.5% on average. Its competing phases and elements may have used any of our builds. Put on one zero, their energies agreed within 0.13 meV per atom in nine of ten, but about one magnetic run in fifty ended in another state."}, "notes": ["A learned potential took the relaxation's first steps, and DFT finished it. No distortion of lower symmetry was looked for, except any that an order of spins or orbitals brings, so the crystal may be unstable against one.", "The values with spin–orbit coupling rest on a further run, with no atom moved. All the others leave it out.", "The hull is built from a list of measured and predicted phases of these elements, in the same method. Most of those were relaxed by a learned potential and then loosely by DFT, which in a few left the potential's cell as it was.", "In our tests the cohesive energies of 22 transition metals missed by 0.4 eV per atom on average, and a compound carries its elements' errors in proportion.", "The states at the Fermi level are averaged over about 0.1 eV.", "A label such as In1 counts that element's sites, in the structure's order.", "Our list of phases has no other structure of this formula, so none was compared.", "r²SCAN puts grey tin, the reference for Sn, about 0.1 eV per atom too far below white tin, the metal (against the real difference in Mehl et al., arXiv:2010.07168). So a metal's formation energy can be about 0.1 eV too high for each Sn atom, as our fit to measured intermetallics also finds, with a wide scatter. That changes its energy above the hull only where elemental Sn is a competing phase."], "structure": {"cell": {"a": 10.578, "b": 8.224, "c": 6.61, "beta": 128.07}, "sites": [["Ni", "4i", 0.2421, 0, 0.1212], ["In", "4i", 0.4519, 0, 0.6676], ["In", "8j", 0.2436, 0.3065, 0.2122], ["Sn", "4i", 0.0588, 0, 0.2761]], "relaxed_in": "r²SCAN", "before_relaxation": {"source": "a calculated one from the Alexandria database", "space_group": "C2/m", "cell": {"a": 10.683, "b": 8.375, "c": 6.677, "beta": 128.02}, "sites": [["Ni", "4i", 0.2419, 0, 0.1227], ["In", "4i", 0.454, 0, 0.6739], ["In", "8j", 0.2485, 0.304, 0.2191], ["Sn", "4i", 0.0571, 0, 0.2765]]}}, "values": {"formation_energy_eV_per_atom": -0.02, "energy_above_hull_meV_per_atom": 102, "cohesive_energy_eV_per_atom": 3.04, "band_gap_eV": 0.0, "states_at_fermi_level_per_eV_per_atom": 0.44, "unenhanced_sommerfeld_coefficient_mJ_per_K2_per_mol_of_atoms": 1.04, "density_g_per_cm3": 7.66, "volume_Å3_per_atom": 22.64, "magnetic_order": "none", "formation_energy_with_spin_orbit_eV_per_atom": -0.021, "band_gap_with_spin_orbit_eV": 0.0, "states_at_fermi_level_with_spin_orbit_per_eV_per_atom": 0.44, "dimensions_of_bonding": 3, "is_polar": false, "nearest_neighbours_Å": {"Ni–In": 2.59, "Ni–Sn": 2.59}, "neighbours": {"Ni": "6 In at 2.59 to 2.84 Å and 2 Sn at 2.59 and 2.69 Å", "In1": "2 Ni at 2.62 and 2.84 Å, 5 In (1 at 2.95, 2 at 3.08 and 2 at 3.36 Å) and 1 Sn at 3.27 Å", "In2": "2 Ni at 2.59 and 2.80 Å, 4 In at 3.04 to 3.36 Å and 2 Sn at 3.10 and 3.37 Å", "Sn": "2 Ni at 2.59 and 2.69 Å (110° apart), 1 Sn at 3.04 Å and 5 In (2 at 3.10, 1 at 3.27 and 2 at 3.37 Å)"}, "lowest_mixture_of_other_formulas": [{"formula": "Ni3In7", "space_group": "Im-3m", "share_of_atoms": 0.667, "formation_energy_eV_per_atom": -0.183, "structure_is_from": "the Materials Project"}, {"formula": "Sn", "share_of_atoms": 0.2}, {"formula": "In", "share_of_atoms": 0.133}], "energy_above_that_mixture_meV_per_atom": 102}, "notes_on_the_results": {"notes": ["The formation energy is relative to ferromagnetic fcc Ni, tetragonal In and grey Sn.", "No lower state came from starting with parallel or opposed spins."]}, "run_times": {"relaxation_and_ground_state": ["The learned potential PET-OMat, first guess at the structure, which DFT may not use (10 atoms): 9 s on 4 vCPUs (AMD EPYC).", "r²SCAN single point, 4 runs (10 atoms): from 18 s to 37 s (both of those: 192 k-points, light settings) on 4 vCPUs (Intel Xeon), summing to 94 s.", "r²SCAN single point, 9 runs: from 9 s (10 atoms, 180 k-points, spin-polarised, light settings) to 19 s (20 atoms, 96 k-points, spin-polarised, light settings) on 16 vCPUs (AMD EPYC), summing to 1.9 min.", "r²SCAN relaxation, 2 runs (10 atoms, 7 steps): 20 s (180 k-points) and 30 s (360 k-points) on 16 vCPUs (AMD EPYC).", "r²SCAN single point with band energies (10 atoms, 192 k-points, bands at 282 k-points): 17 s on 16 vCPUs (AMD EPYC).", "r²SCAN single point with density of states (10 atoms, 105 k-points, 840-point k-mesh for the density of states): 15 s on 16 vCPUs (AMD EPYC).", "r²SCAN+SOC single point with density of states (10 atoms, 105 k-points, 840-point k-mesh for the density of states): 41 s on 16 vCPUs (AMD EPYC).", "Together these used 71 vCPU-minutes."]}}